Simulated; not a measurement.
{"property": "binding energies and charge levels of a defect pair", "host": "4H-SiC", "formula": "SiC", "space_group": "P6_3mc", "defect": "Be on a site of Si next to F on a site of C", "symbol": "Be_Si–F_C", "method": "The defects' values and the gaps are calculated by DFT, and not measured. The main ones are the hybrid HSE06's, with r²SCAN's beside them where those were obtained. The program is the DFT code, a plane-wave PAW code, at 420 eV, with one mean-value k-point in each supercell. In every functional the cell is held at r²SCAN's lattice, and the host's sites and the distances between them are r²SCAN's. At each charge r²SCAN relaxed many starts in the small cell (sites, bonds made or broken, spins and random moves), and the best of those in the main cell. HSE06 then relaxed the best few at the charges that might be stable, with further starts where a carrier might settle on one atom. In the main cell the lowest states' energies add r²SCAN's change from that k-point to a 2×2×2 mesh. Charged cells have Kumagai and Oba's correction (Phys. Rev. B 89, 195205), by our own code, with the static permittivity. Band edges are the perfect crystal's in the same functional, a hybrid's from a coarse mesh plus r²SCAN's change to a fine one, and they aren't shifted to the measured gap. As a check of the size, r²SCAN's lowest structures were relaxed again in the large cell. There is no spin–orbit coupling, dispersion term or vibrational energy. Each run's spin is collinear and fixed. Open shells with no net spin were tried only on dangling bonds in a covalent crystal, or where some moments had turned over by themselves. Holes on separate anions were mostly tried only with parallel spins, so their net spin is undecided.", "known_error": "Against 60 measured levels of pairs, most of them in Si and none a deep one in an oxide, this method's HSE06 missed by 0.09 eV on average and by at most 0.42, so close levels or spins may be in the wrong order, and 14 of the 60 came out metastable or at or beyond a band's edge. Against 18 measured binding energies HSE06 missed by 0.21 eV on average and by at most 0.74, nearly always binding too strongly. Other functionals' values weren't checked against measurements. Levels in wide-gap oxides and nitrides are probably less sure, since they move with the share of exact exchange. The large cell moved about 95% of r²SCAN's levels and bindings by 0.09 eV or less, though it tends to move a layered host's further. Searching 61 defects again, with three times the random moves, found a lower state in HSE06 for 5 of them, by 0.2 to 0.5 eV, and at 7 of 183 stable charges.", "definitions": "The two parts are nearest neighbours of their kinds of site, and an interstitial lies beside its partner or on an atom beside it. A binding energy is the separate parts' energy less the pair's, so it's positive where they attract. At a fixed charge the parts share it in the cheapest way that their counted states allow, which may leave a hole (h⁺) or an electron (e⁻) to the crystal. At a given Fermi level each has its own stable charge, and electrons come and go at that level. A neutral defect is the lowest of its neutral state and its charged ones with their carriers given to the crystal, at the band's edge or self-trapped. Each charge has the lowest sites, shape and spin that were found for it, so a level may join states on unlike sites. Levels are thermodynamic. Stable charges, structures and unlabelled values are HSE06's. A level at or just beyond an edge is of a localised state, and may lie inside the real gap, above all where HSE06's is too narrow. Another functional's values are for the same charges, from its own valence band, and may lie outside its own gap. They're left out where no such state was obtained in it, or its lowest isn't counted. A state isn't counted if a carrier has over 30% of its weight spread on the far half of the atoms, so shallow, hydrogen-like levels are missing, and such a donor or acceptor shows as charged across the gap. Nor is one in which the host breaks down at an extreme charge, by joining its anions with more holes than the parts bring or by further atoms leaving their sites, though most that have a milder charge's shape do count, as do most pairs with v_O at +2. Such states weren't searched in full. A state's energy is its cell's less the perfect cell's, with its electrons exchanged at the valence band's top and no reservoir for its atoms. Its nearest atoms are in Å from its middle. An atom's moment is the spin in its share of the cell, which can be a neighbour's dangling bond's. A small v is a vacancy.", "notes_with_values_in_HSE06_unless_they_name_another_method": ["Some of these results are doubtful; see the notes after them."], "band_gap_eV": {"HSE06": 3.14, "r2SCAN": 2.6}, "binding_energies": {"at_fixed_charge": [{"reaction": "Be_Si(-2) + F_C(+3) → Be_Si–F_C(+1)", "binding_eV": {"HSE06": 4.45, "r2SCAN": 4.38, "r2SCAN_in_the_large_cell": 4.31}}, {"reaction": "Be_Si(-2) + F_C(+1) → Be_Si–F_C(-1)", "binding_eV": {"HSE06": 2.68, "r2SCAN": 2.66, "r2SCAN_in_the_large_cell": 2.63}}], "by_fermi_level_in_HSE06": [{"fermi_level": "the valence band's top", "reaction": "Be_Si(0) + F_C(+3) + 2 e⁻ → Be_Si–F_C(+1)", "binding_eV": {"HSE06": 2.97}}, {"fermi_level": "mid-gap", "reaction": "Be_Si(-2) + F_C(+1) → Be_Si–F_C(+1) + 2 e⁻", "binding_eV": {"HSE06": 3.53}}, {"fermi_level": "the conduction band's bottom", "reaction": "Be_Si(-2) + F_C(-1) → Be_Si–F_C(-1) + 2 e⁻", "binding_eV": {"HSE06": 2.28}}], "between_neutral_defects_in_HSE06": {"binding_eV": {"HSE06": 5.97}, "with_their_carriers_in_the_crystal": []}, "further_apart_in_r2SCAN": {"charge": 1, "about": "Some pairings beyond nearest neighbours, on the nearest pair's kinds of site, each relaxed once at its spin, with no search. A negative energy means that it's bound more strongly.", "pairings": [{"sites_apart_Å": 3.61, "energy_above_the_nearest_pair_eV": {"r2SCAN": 2.02}}]}}, "stable_charges_in_HSE06": [1, -1], "charge_transition_levels": [{"transition": "(+1/-1)", "above_valence_band_eV": {"HSE06": 1.99, "r2SCAN": 1.57, "r2SCAN_in_the_large_cell": 1.55}, "below_conduction_band_in_HSE06_eV": 1.15}], "levels_of_metastable_charges_between": [{"transition": "(+1/0)", "above_valence_band_eV": {"HSE06": 2.08, "r2SCAN": 1.62}, "below_conduction_band_in_HSE06_eV": 1.06}, {"transition": "(0/-1)", "above_valence_band_eV": {"HSE06": 1.9, "r2SCAN": 1.52}, "below_conduction_band_in_HSE06_eV": 1.24}], "parts_alone": {"Be_Si": {"stable_charges_in_HSE06": [0, -1, -2], "charge_transition_levels": [{"transition": "(0/-1)", "above_valence_band_eV": {"HSE06": 0.35, "r2SCAN": 0.15, "r2SCAN_in_the_large_cell": 0.17}, "below_conduction_band_in_HSE06_eV": 2.79}, {"transition": "(-1/-2)", "above_valence_band_eV": {"HSE06": 1.13, "r2SCAN": 0.82, "r2SCAN_in_the_large_cell": 0.81}, "below_conduction_band_in_HSE06_eV": 2.01}]}, "F_C": {"stable_charges_in_HSE06": [3, 1, 0, -1], "charge_transition_levels": [{"transition": "(+3/+1)", "above_valence_band_eV": {"HSE06": 1.11, "r2SCAN": 0.71, "r2SCAN_in_the_large_cell": 0.71}, "below_conduction_band_in_HSE06_eV": 2.03}, {"transition": "(+1/0)", "above_valence_band_eV": {"HSE06": 2.86, "r2SCAN": 2.4, "r2SCAN_in_the_large_cell": 2.4}, "below_conduction_band_in_HSE06_eV": 0.28}, {"transition": "(0/-1)", "above_valence_band_eV": {"HSE06": 3.02, "r2SCAN": 2.59, "r2SCAN_in_the_large_cell": 2.54}, "below_conduction_band_in_HSE06_eV": 0.12}], "levels_of_metastable_charges_between": [{"transition": "(+3/+2)", "above_valence_band_eV": {"HSE06": 1.21, "r2SCAN": 0.76, "r2SCAN_in_the_large_cell": 0.75}, "below_conduction_band_in_HSE06_eV": 1.93}, {"transition": "(+2/+1)", "above_valence_band_eV": {"HSE06": 1.01, "r2SCAN": 0.67, "r2SCAN_in_the_large_cell": 0.67}, "below_conduction_band_in_HSE06_eV": 2.13}]}}, "states": [{"method": "HSE06, with r²SCAN's change to the finer mesh in its energy", "charge": 3, "stable_for_fermi_levels_eV": null, "net_spin_μB": 0, "structure": "One Be lies 0.49 Å from a 4-fold site of Si, with 3 C at 1.74 to 1.92 Å. One F lies on a 4-fold site of C, with 3 Si at 1.91 to 2.37 Å. Those two atoms are 2.58 Å apart.", "energy_eV": {"HSE06": -10.767}, "of_which_Kumagai_Oba_correction_eV": 1.024}, {"method": "HSE06, with r²SCAN's change to the finer mesh in its energy", "charge": 2, "stable_for_fermi_levels_eV": null, "net_spin_μB": 1, "structure": "One Be lies 0.42 Å from a 4-fold site of Si, with 3 C at 1.74 to 1.95 Å. One F lies on a 4-fold site of C, with 3 Si at 1.84 to 2.24 Å. Those two atoms are 2.50 Å apart. Its largest moments, in μB, are 0.33 on C.", "energy_eV": {"HSE06": -11.625}, "of_which_Kumagai_Oba_correction_eV": 0.462}, {"method": "HSE06, with r²SCAN's change to the finer mesh in its energy", "charge": 1, "stable_for_fermi_levels_eV": [0.0, 1.99], "net_spin_μB": 0, "structure": "One F lies 0.32 Å from a 4-fold site of C, with 2 Si at 1.91 Å. One Be lies 0.41 Å from a 4-fold site of Si, with 3 C at 1.79 to 1.80 Å. Those two atoms are 2.53 Å apart.", "energy_eV": {"HSE06": -12.097}, "of_which_Kumagai_Oba_correction_eV": 0.078, "nearest_atoms": ["F 1.06 -0.61 -0.32", "Be -1.06 0.61 0.32", "C -2.27 -0.46 -0.45", "C -0.74 2.19 -0.45", "C -0.74 0.43 2.07", "Si 2.51 0.49 0.25", "Si 0.83 -2.42 0.25", "Si 0.80 -0.46 -2.82"], "next_state_found": {"method": "HSE06, with r²SCAN's change to the finer mesh in its energy", "higher_by_eV": {"HSE06": 0.04}, "net_spin_μB": 0, "structure": "One Be lies 0.40 Å from a 4-fold site of Si, with 3 C at 1.79 Å. One F lies on a 4-fold site of C, with 3 Si at 1.86 to 2.21 Å. Those two atoms are 2.51 Å apart."}}, {"method": "HSE06, with r²SCAN's change to the finer mesh in its energy", "charge": 0, "stable_for_fermi_levels_eV": null, "net_spin_μB": 1, "structure": "One F lies 0.52 Å from a 4-fold site of C, with 2 Si at 1.84 to 1.85 Å. One Be lies 0.38 Å from a 4-fold site of Si, with 3 C at 1.79 to 1.80 Å. Those two atoms are 2.47 Å apart. Its largest moments, in μB, are 0.43 on Si and 0.11 on F.", "energy_eV": {"HSE06": -10.013}, "of_which_Kumagai_Oba_correction_eV": 0}, {"method": "HSE06, with r²SCAN's change to the finer mesh in its energy", "charge": -1, "stable_for_fermi_levels_eV": [1.99, 3.14], "net_spin_μB": 0, "structure": "One F lies 0.83 Å from a 4-fold site of C, with 1 Si at 1.66 Å and 1 Be at 1.94 Å. One Be lies 0.31 Å from a 4-fold site of Si, with 3 C at 1.81 to 1.86 Å and 1 F at 1.94 Å. Those two atoms are 1.94 Å apart.", "energy_eV": {"HSE06": -8.109}, "of_which_Kumagai_Oba_correction_eV": 0.236, "nearest_atoms": ["F 0.64 -0.37 -0.63", "Be -0.64 0.37 0.63", "Si 1.07 -0.61 -2.21", "C -0.40 2.03 -0.06", "C -1.96 -0.65 -0.06", "C -0.36 0.21 2.45", "Si 1.33 -2.37 0.68", "Si 2.73 0.04 0.68", "C -0.43 -1.56 -2.65", "C 1.15 1.16 -2.65"], "next_state_found": {"method": "HSE06, with r²SCAN's change to the finer mesh in its energy", "higher_by_eV": {"HSE06": 0.13}, "net_spin_μB": 0, "structure": "One F lies 0.85 Å from a 4-fold site of C, with 1 Si at 1.66 Å and 1 Be at 1.91 Å. One Be lies 0.33 Å from a 4-fold site of Si, with 3 C at 1.81 to 1.84 Å and 1 F at 1.91 Å. Those two atoms are 1.91 Å apart."}}, {"method": "HSE06, with r²SCAN's change to the finer mesh in its energy", "charge": -2, "stable_for_fermi_levels_eV": null, "net_spin_μB": 1, "structure": "One F lies 0.96 Å from a 4-fold site of C, with 1 Si at 1.68 Å and 1 Be at 1.72 Å. One Be lies 0.32 Å from a 4-fold site of Si, with 1 F at 1.72 Å and 3 C at 1.83 to 1.86 Å. Those two atoms are 1.72 Å apart. Its largest moments, in μB, are 0.18 on Si and 0.17 on Si.", "energy_eV": {"HSE06": -4.156}, "of_which_Kumagai_Oba_correction_eV": 0.775}], "search": {"charges_tried": [-3, -2, -1, 0, 1, 2, 3], "r2SCAN_relaxations_in_the_small_cell": 393, "r2SCAN_relaxations_in_the_main_cell": 49, "HSE06_relaxations": 20}, "host_crystal": {"lattice": "relaxed in r²SCAN", "primitive_cell_Å": ["3.0775 0.0000 0.0000", "-1.5388 2.6652 0.0000", "0.0000 0.0000 10.0765"], "atoms_Å": ["Si 0.0000 0.0000 10.0762", "Si 0.0000 0.0000 5.0380", "Si 0.0000 1.7768 2.5194", "Si 1.5388 0.8884 7.5577", "C 0.0000 0.0000 1.8885", "C 0.0000 0.0000 6.9268", "C 0.0000 1.7768 4.4143", "C 1.5388 0.8884 9.4526"], "static_permittivity_in_r2SCAN_xx_yy_zz": [9.7, 9.7, 10.4], "supercells": {"small": {"atoms": 96, "nearest_image_Å": 10.7}, "main": {"atoms": 160, "nearest_image_Å": 12.3, "matrix": [[0, 4, 0], [2, -1, -1], [-5, -2, 0]], "k_point": [0.188, 0.145, 0.25]}, "large": {"atoms": 320, "nearest_image_Å": 15.9}}}, "notes_on_the_results": {"notes_with_values_in_HSE06_unless_they_name_another_method": ["Be_Si(0) has another spin within 0.1 eV, so its spin is undecided."]}, "run_times": ["search of many r²SCAN relaxations, four at a time, in the small cell, 12 runs (96 atoms): 632 to 1,208 s each on 16 vCPUs (AMD EPYC).", "r²SCAN relaxation, in the main cell, 51 runs: 28 to 148 s each on 8 vCPUs (AMD EPYC, Intel Xeon).", "HSE06 band edges, in the primitive cell (8 atoms): 8 s on 32 vCPUs (AMD EPYC).", "r²SCAN band edges, in the primitive cell, 2 runs (8 atoms): 6 to 10 s each on 32 vCPUs (AMD EPYC).", "HSE06 relaxation, in the main cell, 21 runs: 5 to 13 s each on one H100.", "r²SCAN single point, in the main cell on 2×2×2 k-points, 37 runs: 33 to 117 s each on 16 vCPUs (AMD EPYC, Intel Xeon).", "r²SCAN single point, in the main cell, 14 runs: 21 to 53 s each on 8 vCPUs (AMD EPYC).", "r²SCAN relaxation, in the large cell: 31 s on 32 vCPUs (AMD EPYC).", "r²SCAN relaxation, in the large cell, 2 runs: 5 s each on one H100."]}